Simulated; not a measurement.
{"formula": "Cs2GeBr2Cl4", "space_group": "I4/mmm", "property": "band gap under pressure", "method": {"name": "r²SCAN+rVV10, from cells of slightly less and more volume with the shape and atoms relaxed, at 0 K", "program": "dft", "known_error": "In our tests of r²SCAN on nine mostly stiff crystals without moments, the gap's dE/d ln V was on average 1.0 eV from the measured one and its dE/dP 7 meV per GPa, though a soft crystal's error per GPa can be many times that."}, "notes": ["The remaining notes are on the crystal's structure and ground state.", "The gap of a halide in r²SCAN+rVV10 is typically 25 to 35% too narrow, by our tests."], "values": {"gap_slope_with_pressure_meV_per_GPa": -143, "gap_slope_with_log_volume_eV": 2.22, "least_direct_gap_slope_with_log_volume_eV": 2.22, "hydrostatic_bulk_modulus_GPa": 15.5}, "structure": {"cell": {"a": 7.407, "c": 9.997}, "sites": [["Cs", "4d", 0, 0.5, 0.25], ["Ge", "2a", 0, 0, 0], ["Br", "4e", 0, 0, 0.2482], ["Cl", "8h", 0.2218, 0.2218, 0]], "relaxed_in": "r²SCAN+rVV10", "starting_structure": "a calculated one from the Alexandria database"}, "ground_state": {"method": "r²SCAN+rVV10", "program": "dft", "energy_above_hull_meV_per_atom": 4, "band_gap_eV": 1.79, "magnetic_order": "none"}, "notes_on_the_results": {"notes": ["With 2% less and more volume (steps of 0.02 in ln V), and the shape and atoms relaxed, the pressure changes by +0.33 and −0.29 GPa, which is a bulk modulus of 15.5 GPa. Each 1% of volume changes a by 0.29% and c by 0.41%.", "The r²SCAN+rVV10 gap changes by −44 meV when squeezed and by +45 meV when stretched, so dE/d ln V is 2.22 eV and dE/dP is −143.4 meV per GPa.", "The gap stays direct, so the least direct gap has nearly the same slope."]}, "run_times": {"this_property": ["r²SCAN+rVV10 relaxation in a fixed cell, 5 runs (9 atoms, 5×5×5 k-mesh): from 3 s (1 step) to 5 s (4 steps) on 16 vCPUs (AMD EPYC), summing to 21 s.", "r²SCAN+rVV10 single point with band energies, 3 runs (9 atoms, 45 k-points, bands at 32 k-points): 5 to 6 s each on 4 vCPUs (AMD EPYC), summing to 16 s.", "Together these used 6.7 vCPU-minutes."]}}